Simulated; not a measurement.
{"formula": "SrZn5", "space_group": "P6/mmm", "property": "surface energy and work function", "of": {"face": "(1 0 -1 0)", "terminations": ["Zn, with 2 Zn at 0.79 Å beneath it as cut", "SrZn, with Zn at 1.58 Å beneath it as cut"]}, "method": {"name": "r²SCAN on a slab", "program": "dft", "known_error": "In our r²SCAN tests, work functions were 0.2 eV too low on average and up to 0.7 (37 faces of 16 crystals), and five elements' mean surface energies within 21% of measurement; compounds' are untested."}, "notes": ["The surface stress is rough: in our test on one face of a metal, it went from 0.8 to 1.9 N/m with the mesh and the thickness.", "The cut breaks 30.4 Sr–Zn (3.16 to 3.45 Å) and 21.7 Zn–Zn (2.63 to 3.16 Å) bonds per nm², for the two new faces together.", "The slab's two sides differ, so its energy and stress are their means, and any pair of numbers is in the order of the terminations.", "The slab is bare and stoichiometric. A learned potential (PET-OMat) chose its cut and starting positions, from which r²SCAN relaxed it, with its middle held. A reconstruction may have been missed, and no other thickness was tried.", "The remaining notes are on the crystal's structure and ground state.", "A real form can lie above another if it is made at high pressure or temperature. DFT can also misrank two forms, as r²SCAN puts rutile above anatase, and hcp Co above bcc."], "caution": "Some of these results are doubtful; see the notes after them.", "values": {"mean_surface_energy_J_per_m2": 0.91, "work_function_eV": [4.13, 2.68], "mean_tensile_surface_stress_averaged_over_directions_N_per_m": 1.2, "outer_atoms_move_out_from_slab_middle_A": [{"Zn": -0.09}, {"Sr": 0.13, "Zn": -0.15}]}, "structure": {"cell": {"a": 5.476, "c": 4.2}, "sites": [["Sr", "1a", 0, 0, 0], ["Zn", "2c", "1/3", "2/3", 0], ["Zn", "3g", 0.5, 0, 0.5]], "relaxed_in": "r²SCAN", "starting_structure": "a calculated one from the Materials Project", "slab": {"atoms": 18, "thickness_A": 14.2, "surface_cell": {"a": 4.2, "b": 5.48, "gamma": 90.0}}}, "ground_state": {"method": "r²SCAN", "program": "dft", "energy_above_hull_meV_per_atom": 27, "magnetic_order": "none"}, "notes_on_the_results": {"notes": ["Relaxing moves Zn atoms by up to 1.1 Å, so the values are of a face that has rearranged, and may no longer end as it was cut.", "Another cut of this face gives 1.0 J/m².", "The remaining notes are on the crystal's structure and ground state.", "The crystal lies 27 meV per atom above another structure of this formula, a measured one (COD 2310336) in space group Pnma."]}, "run_times": {"this_property": ["The learned potential PET-OMat, first guess at the structure, which DFT may not use (6 atoms): 9 s on 4 vCPUs (AMD EPYC).", "The learned potential PET-OMat, screening and relaxations of candidate slabs, 3 runs (at most 112 atoms): from 36 s (1 face) to 3.0 min (12 faces) on 16 vCPUs, summing to 4.5 min.", "r²SCAN relaxation in a fixed cell, 6 runs (cell with vacuum): from 15 s (24 atoms, 49 k-points, 4 steps) to 3.4 min (60 atoms, 24 k-points, 8 steps) on 16 vCPUs (AMD EPYC), summing to 9.0 min.", "r²SCAN single point, 8 runs: from 18 s (24 atoms, 100 k-points, cell with vacuum) to 3.4 min (60 atoms, 48 k-points, cell with vacuum) on 16 vCPUs (AMD EPYC), summing to 10 min.", "r²SCAN single point, 3 runs (6 atoms): from 18 s (1,600 k-points) to 41 s (1,820 k-points) on 4 vCPUs (AMD EPYC), summing to 96 s.", "Together these used 6.5 vCPU-hours.", "These runs were for 6 cuts of its faces together."]}}